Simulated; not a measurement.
{"material": "amorphous Zr₄₂Te₅₈ oxide", "nominal_atomic_percent": {"O": 66.67, "Te": 19.33, "Zr": 14.0}, "how_its_cells_were_made": "The learned potential PET-MAD-S 1.6 cooled 6 melts of about 100 atoms (starting temperature 3300 to 3800 K) at 73 to 83 K/ps, with its pressure corrected to DFT's, to 45% of their starting temperature, and then to 300 K in a few ps. VASP, in r²SCAN+rVV10 without spin, then relaxed each glass's atoms and volume at 0 K. Springs kept the hot anions from pairing. So fast a quench leaves more disorder than a real glass has, and the composition may really crystallise or unmix.", "cells": 6, "density": {"method": "The volume that VASP's r²SCAN+rVV10 gave after the learned potential's quench.", "known_error": "It was 4% from the measured density (root mean square) in 45 oxide glasses and dense films.", "g_per_cm3": 5.26}, "thermal_conductivity": {"method": "Calculated by the harmonic theory of Allen and Feldman, in r²SCAN+rVV10 without spin, by our plane-wave PAW DFT code. That relaxed each cell's atoms again at its volume, to 0.003 eV/Å, and found its force constants by perturbation theory, at 500 eV and Γ. They were interpolated to 4×4×4 wavevectors, with the long-ranged forces of the Born charges. A mode's diffusivity sums its couplings to the others by the heat flux, and we gave that sum's delta function a Gaussian's standard deviation of 0.97 to 1 meV, which is four spacings of the lower half of the modes. The modes have Bose–Einstein statistics, and the structure is frozen at every temperature. Anharmonicity, the long free paths of sound waves, any electrons' heat and a film's interfaces are left out.", "known_error": "It usually reads low, and it failed its check on films. For about 55 bulk oxide glasses at room temperature, it gave a median 0.8 of the measured value, and 0.65 to 1.1 for eight in ten. About a quarter of those were measured as diffusivities, which we multiplied by our own heat capacities. For 19 oxide and nitride films the median was 0.8 too, but that range was 0.5 to 1.6, and it predicted the changes between one laboratory's films no better than assuming none. In–Zn and In–Ga–Zn oxides read 0.45 to 0.75, and no oxide of Hf or Zr could be checked. Other temperatures are nearly unchecked, and the cold values can be much lower still, as Si₃N₄'s was at 100 K.", "numerical_tests": "In tests on three to fourteen oxide cells each, other k-points, a higher cutoff or HSE06 moved the value at 300 K by under 2%. Twice the atoms moved Al₂O₃'s by 2%, and SiO₂'s by −1 ± 8%. VASP's force constants, with our own sum, agreed within 3% in two cells.", "at_300_k_w_per_m_k": 0.585, "its_standard_error_over_the_cells": 0.01, "by_cell_at_300_k_w_per_m_k": {"1": 0.57, "2": 0.555, "3": 0.607, "4": 0.584, "5": 0.56, "6": 0.634}, "thermal_diffusivity_at_300_k_mm2_per_s": 0.278, "by_temperature_w_per_m_k": {"100 K": 0.312, "150 K": 0.417, "200 K": 0.492, "250 K": 0.546, "300 K": 0.585, "400 K": 0.635, "500 K": 0.663, "600 K": 0.68}}, "minimum_thermal_conductivity": {"method": "Cahill and Pohl's formula, for comparison, with the speeds of sound from Voigt's averages of VASP's r²SCAN+rVV10 elastic constants. For those a learned potential proposed how the ions follow a strain.", "known_error": "For about 75 oxides and nitrides, the value at 300 K was a median 1.0 times the measured one, and 0.7 to 1.6 for eight in ten. Such cells' Young's moduli average about a fifth under the measured ones, so the speeds are probably a tenth low.", "longitudinal_and_transverse_speeds_km_per_s": [3.73, 2.16], "at_300_k_w_per_m_k": 0.69, "at_high_temperature_w_per_m_k": 0.73}, "thermodynamics": {"method": "Our harmonic sums over the same r²SCAN+rVV10 modes of our DFT code, at constant volume.", "known_error": "They weren't checked against measurements. They leave out anharmonicity, expansion, the glass transition and the configurational entropy.", "heat_capacity_j_per_g_k": {"100 K": 0.182, "150 K": 0.262, "200 K": 0.323, "250 K": 0.367, "300 K": 0.4, "400 K": 0.442, "500 K": 0.466, "600 K": 0.48}, "vibrational_entropy_at_300_k_j_per_k_and_mole_of_atoms": 21.9, "zero_point_energy_mev_per_atom": 64.7}, "vibrations": {"method": "Our sums over the same harmonic r²SCAN+rVV10 modes and Allen–Feldman diffusivities of our DFT code, with the cells pooled. A participation ratio is 1 where all atoms share a mode's energy equally.", "known_error": "They weren't checked against measurements. In four cells of various glasses, VASP's wavenumbers agreed within about 5 cm⁻¹ (root mean square). So small a cell describes the lowest band poorly, and overstates a localised mode's participation ratio.", "columns": ["per cent of the modes", "their mean diffusivity in mm²/s", "per cent of the conductivity at 300 K", "their mean participation ratio at Γ", "per cent of the infrared intensity at Γ, by the Born charges of every cell"], "by_wavenumber_per_cm": {"0 to 50": [3.1, 0.585, 8.5, 0.23, 0.2], "50 to 100": [9.4, 0.381, 16.4, 0.28, 1.1], "100 to 150": [9.8, 0.31, 13.7, 0.34, 2.5], "150 to 200": [9.6, 0.278, 11.7, 0.4, 3.5], "200 to 250": [9.2, 0.258, 10.1, 0.39, 6.4], "250 to 300": [8.4, 0.242, 8.2, 0.38, 8.0], "300 to 350": [7.3, 0.237, 6.6, 0.38, 10.2], "350 to 400": [7.2, 0.221, 5.7, 0.31, 8.8], "400 to 450": [6.2, 0.208, 4.3, 0.26, 9.0], "450 to 500": [4.7, 0.192, 2.8, 0.2, 7.0], "500 to 550": [3.7, 0.224, 2.4, 0.17, 8.4], "550 to 600": [3.7, 0.212, 2.0, 0.17, 6.8], "600 to 650": [4.4, 0.214, 2.2, 0.19, 10.1], "650 to 700": [3.8, 0.261, 2.1, 0.22, 8.5], "700 to 750": [3.7, 0.265, 1.8, 0.2, 3.4], "750 to 800": [3.3, 0.214, 1.2, 0.16, 3.2], "800 to 850": [1.9, 0.151, 0.4, 0.1, 1.9], "850 to 900": [0.7, 0.051, 0.0, 0.04, 0.7], "900 to 950": [0.1, 0.014, 0.0, 0.05, 0.0]}}, "dielectric_response": {"method": "Perturbation theory in r²SCAN+rVV10 by our DFT code, on a shifted 2×2×2 mesh, with the ions' part from the harmonic modes at Γ. One soft mode can dominate that part in a cell, so these are medians over every cell.", "known_error": "These weren't themselves checked against measurements. In 356 oxide cells both constants were a median 2% above those of a method in VASP, whose static constant erred by about 25% against measured oxides. That one was 1.6 to 1.8 times too high for five of nine films with much La or Zr, and only 0.4 to 0.6 of the four highest measured constants, those of Nb₂O₅, SrTa₂O₆, LaLuO₃ and a bismuth borate.", "electronic_dielectric_constant": 4.33, "static_dielectric_constant": 18.1, "mean_born_charges_e": {"O": -2.28, "Te": 4.03, "Zr": 5.26}}, "run_times": ["r²SCAN+rVV10 relaxation, perturbation theory with a field and Allen–Feldman sums in our DFT code, 6 runs (99 to 102 atoms): 604 to 801 s each on 16 vCPUs (AMD EPYC)."]}